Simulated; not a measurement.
{"formula": "NiP3O9", "space_group": "P-1", "property": "band gap", "method": {"name": "HSE06, without phonons or spin–orbit coupling", "program": "dft", "known_error": "In our tests on 44 magnetic insulators of 3d metals, HSE06 missed the measured gap, mostly an edge of absorption, by 0.7 eV on average, and was usually too wide."}, "notes": ["Whether the gap is direct is judged in the zone of the magnetic cell, which is twice as large as the crystal's primitive cell and folds its bands.", "The remaining notes are on the crystal's structure and ground state.", "r²SCAN+U can choose the wrong magnetic order, or give one to a crystal that really has none."], "values": {"band_gap_eV": 1.57, "gap_type": "direct", "least_direct_gap_eV": 1.57, "sizes_of_the_largest_moments_within_atomic_spheres_μB": {"Ni": 1.79, "O": 0.46}}, "structure": {"cell": {"a": 6.522, "b": 6.855, "c": 7.343, "alpha": 103.1, "beta": 93.01, "gamma": 94.6}, "sites": [["Ni", "2i", 0.1472, 0.093, 0.3631], ["P", "2i", 0.142, 0.2191, 0.9616], ["P", "2i", 0.3164, 0.475, 0.7299], ["P", "2i", 0.3378, 0.9064, 0.7079], ["O", "2i", 0.0538, 0.8468, 0.1566], ["O", "2i", 0.1411, 0.2633, 0.1687], ["O", "2i", 0.1631, 0.9185, 0.5692], ["O", "2i", 0.1915, 0.3533, 0.5595], ["O", "2i", 0.2467, 0.4243, 0.917], ["O", "2i", 0.2864, 0.7036, 0.7782], ["O", "2i", 0.3155, 0.0678, 0.8982], ["O", "2i", 0.4626, 0.5665, 0.3063], ["O", "2i", 0.4486, 0.0779, 0.3431]], "relaxed_in": "r²SCAN+U (U = 2.4 eV on Ni)", "starting_structure": "a calculated one from the Alexandria database"}, "ground_state": {"method": "r²SCAN+U", "program": "dft", "energy_above_hull_meV_per_atom": 99, "band_gap_eV": 0.63, "magnetic_order": "antiferromagnetic"}, "notes_on_the_results": {"notes": ["The remaining notes are on the crystal's structure and ground state.", "Another structure of this formula, one from the Materials Project in space group P1, lies 37 meV per atom below the crystal."]}, "run_times": {"this_property": ["HSE06 single point with band energies (52 atoms, 12 k-points, bands at 6 k-points, spin-polarised): 96 s on 32 vCPUs (Intel Xeon)."]}}